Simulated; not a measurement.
{"formula": "Ag2Mo2O7", "space_group": "P-1", "property": "the electronic and static permittivities, Born charges and optical vibrations at Γ", "method": {"name": "the dielectric response, starting from the crystal as relaxed in r²SCAN+rVV10", "program": "our DFT code", "run_in": "r²SCAN+rVV10", "as_run": ["Our DFT code calculated the response to a field by perturbation theory in r²SCAN, and the vibrations at Γ from displacements in r²SCAN+rVV10, for the relaxed crystal."], "by_quantity": ["birefringence: r²SCAN, of the electrons alone, at long wavelengths; in size", "electronic permittivity: r²SCAN", "refractive index: r²SCAN, of the electrons alone, at long wavelengths"], "in_general": "Perturbation theory gives the electronic permittivity and, except in most magnets, the Born charges. Where it can't take the ground state's functional, another stands in. Harmonic vibrations give the ions' part. Against measurements, r²SCAN's electronic permittivity was typically 5% off (HSE06's 2%), at worst 31% high or 66% low, and the top frequency 3%. Across 120 crystals, r²SCAN's static permittivity was typically 4% off below 20, and 21% above. Our DFT code gives the electrons' response and force constants. A repeat uses VASP. Our own scripts take slopes where runs give only forces or Berry phases, impose symmetry and sum rules, find the modes, and apply Gonze and Lee's formulas."}, "notes": ["Our DFT code calculated the response to a field by perturbation theory in r²SCAN, and the vibrations at Γ from displacements in r²SCAN+rVV10, for the relaxed crystal."], "structure": {"cell": {"a": 6.074, "b": 7.394, "c": 7.632, "alpha": 111.53, "beta": 92.2, "gamma": 114.18}, "sites": [["Ag", "2i", 0.1915, 0.2028, 0.219], ["Ag", "2i", 0.218, 0.7227, 0.5411], ["Mo", "2i", 0.2472, 0.7353, 0.051], ["Mo", "2i", 0.3317, 0.3294, 0.7456], ["O", "2i", 0.0748, 0.3798, 0.8898], ["O", "2i", 0.1525, 0.7673, 0.85], ["O", "2i", 0.1646, 0.0503, 0.6607], ["O", "2i", 0.256, 0.399, 0.5638], ["O", "2i", 0.3523, 0.6317, 0.2672], ["O", "2i", 0.3798, 0.9987, 0.2349], ["O", "2i", 0.4888, 0.3271, 0.028]], "relaxed_in": "r²SCAN+rVV10", "starting_structure": "a measured one from the Crystallography Open Database"}, "values": {"electronic_permittivity": "5.7 (in r²SCAN)", "static_permittivity": 15.7, "refractive_index": "2.387 (in r²SCAN)", "birefringence": "0.254 (in r²SCAN)", "lowest_optical_vibration_at_Γ_in_cm⁻¹": 44, "highest_vibration_at_Γ_without_the_longitudinal_shift_in_cm⁻¹": 921, "highest_vibration_at_Γ_with_the_longitudinal_shift_in_cm⁻¹": 938}, "notes_on_the_results": {"notes": ["Electronic permittivity ε∞, with the ions held: principal values of 5.16, 5.57 and 6.37, with a mean of 5.70. Well below the gap and above the vibrations, the mean gives a refractive index of 2.387, and the birefringence is 0.254.", "Born charges in e, as means over directions, with their range over an element's sites: Ag +1.27 to +1.36, Mo +5.54 to +5.73, O −2.76 to −1.45.", "Static permittivity, with the ions free and the cell held: principal values of 10.3, 13.9 and 22.9, with a mean of 15.7. Of the 9.99 that the ions add to the mean, 2.04 comes from the vibration at 73 cm⁻¹ (kinetic energy 70% Ag, 16% Mo and 14% O), 1.23 from that at 220 cm⁻¹ (79% O and 15% Mo) and 1.03 from that at 551 cm⁻¹ (87% O and 13% Mo). The lowest vibration that adds 0.1 or more is at 59 cm⁻¹ (79% Ag and 12% Mo), and adds 0.84. The polar vibrations' mean frequency, weighted by what each adds and taken over inverse squares, is 109 cm⁻¹.", "Optical vibrations at Γ, without the longitudinal shift, run from 44 to 921 cm⁻¹, and number 63. The lowest one's kinetic energy is 94% Ag, and the highest one's 89% O and 11% Mo. With the field that a long polar wave brings, the highest frequency in any direction is 938 cm⁻¹."]}, "run_times": {"this_calculation": ["Our DFT code, r²SCAN+rVV10 finite-difference Γ-point phonons with their ground state (22 atoms, 64 k-points): 11 min on 16 vCPUs (Intel Xeon).", "Our DFT code, r²SCAN DFPT permittivity and Born charges with their ground state (22 atoms, 64 k-points, further k-points of its own for the field's response): 68 s on 16 vCPUs (Intel Xeon).", "Together these used 3.3 vCPU-hours."]}}